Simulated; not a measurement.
{"step": "SiH4* → SiH3* + H*", "covered_by": "O*, 15 in the cell, or 12.1 a nm²", "face": "tetragonal MoSi₂(112)", "about": "Part of a network of reactions for the thermal atomic layer deposition of MoSi2 on itself. The slab was cut from the crystal at rev-vdW-DF2's lattice (a = 3.215, c = 7.867 Å), and is 8.3 Å thick, with its lowest 57% of atoms held and Si outermost. In rev-vdW-DF2 it had the lowest surface energy of 19 endings of 9 low-index faces that aren't polar, each in its smallest cell, at chemical potentials midway between those of the film's equilibria with its two neighbouring solids. In rev-vdW-DF2's tests of this slab with Cl, CO and an adatom, a finer k-mesh than the energies' moved an energy of adsorption by up to 0.02 eV (1.8%), a wider cell (where the site was the same) by 0.03 eV (2.3%), and more held layers by 0.09 eV (7.4%), where the percentages are of those energies' mean size. Its outer atoms shift off their symmetric places, in patterns that lie within 0.02 eV a cell of one another. The film is taken to be this form of the crystal, though it may grow in another, or be amorphous.", "method": "Plane-wave PAW DFT in our DFT code. rev-vdW-DF2 made the structures and vibrations, from starts that learned potentials proposed, and r²SCAN+rVV10, optB88-vdW and RPBE are single points on those structures. optB88-vdW is close kin to rev-vdW-DF2, so their agreement shows little. RPBE has no dispersion, so it binds large fragments too weakly, to the slab and to each other. A star marks what is adsorbed. Energies are electronic, with no zero-point energy unless they say so. PET-MAD ran with D3 dispersion. The slab is Mo24Si60, with its lowest 48 atoms held, in a cell of 1.24 nm² by 25 Å, with a dipole correction. Its k-mesh is 2×2 shifted for structures and 3×3 for energies, which are extrapolated from a Gaussian smearing of 0.2 eV. Each energy had a search for lower electronic states. rev-vdW-DF2's also tested for a magnet, and the other methods have spin only where it found one. In a bond or a structure the slab's atoms are marked (s) and the layer's (l), and z is from the slab's highest atom under the layer alone. Atoms count as bonded within 1.22 times the sum of their covalent radii plus 0.1 Å, and hollows of different stacking aren't told apart. Wavenumbers are with the slab held still, so by the reduced mass the stretch of a bond to one of its atoms is too low, by up to about half where that atom is much the lighter. The layer is held still too, so the stretch of a heavy atom's bond to one of its light atoms can be several times too low. The layer's copies are spectators, and whatever the equation names is added to them. Every structure has that same count, which stay whole on the slab but are arranged anew, and its energy is taken against the layer alone, as its own search arranged it, which needn't be the lowest way. What is added can squeeze the spectators into the rest of a small cell, which can cost more than on a wide face at this coverage. Only a metal atom that is added, bare or in a complex, may bond to spectators, and not if one of its ligands is their like. Any other bond to one counts as another species, and so as another step. Whether such a layer would form, or last at a process's temperature, isn't tested here. Each reactant and product is at its lowest found, in a cell of its own with the whole layer. But SiH4* was sought by landing the free molecule, so a lower form may lie behind a barrier. A path may pass through such a form, and the values still count from the given one.", "the_layer_alone_in_rev-vdW-DF2": {"copies_by_their_bonds": {"O to 2 Si": 9, "O to 1 Mo and 2 Si": 6}, "it_rebuilds_the_face": "It moves atoms of the slab by up to about 1.5 Å."}, "search": "The learned potential PET-MAD began 18 scans and 40 guesses with the bonds half made, tried tops in 96 further arrangements of the spectators, and refined the lowest. DFT tried 2 of its lowest paths, and a lower one may exist. Moves between sites, of the spectators too, are taken to be faster than the step.", "known_errors": ["Against 15 barriers of small molecules on Ru, Rh, Ir and NiAl, derived from measurements (three are those of functionals that match molecular beams, one of them RPBE), the mean absolute error was 0.41 eV (46% of the mean size) in rev-vdW-DF2, 0.50 (55%) in r²SCAN+rVV10, 0.35 (39%) in optB88-vdW and 0.16 (18%) in RPBE. On average rev-vdW-DF2 put the 7 from the gas 0.56 eV (77%) too low, the 5 splittings on the surface 0.29 eV (31%) too low and the 3 recombinations 0.28 eV (22%) too high. In rev-vdW-DF2, 29 differences between them of over 0.2 eV (0.87 on average) were 58% off, and 86% had the right sign. So rev-vdW-DF2 missed our pass mark (0.2 eV and 25%, with differences under 50% off and 85% right in sign). RPBE met it. Trends between faces are barely tested. No measured case had a halogen, a precursor or a large ligand, or was on Mo or a silicide.", "That check is of clean faces. Among spectators only two values were checked, water's binding among O on Ru and CO's barrier to burning among O on Rh (with 0.44 of a layer, against the measured 0.5), and the mean absolute error was 0.18 eV (20% of the mean size) in rev-vdW-DF2, 0.33 (37%) in r²SCAN+rVV10, 0.18 (21%) in optB88-vdW and 0.27 (30%) in RPBE. These are too few for a pass.", "A lower arrangement may exist. A fragment that is no step's reactant has seldom had such a start.", "Of 161 random states and tops on covered faces, a search twice as long from another seed found one lower by over 0.1 eV for 29 (18%), by 1.12 eV at most, and only a higher one for 25. It found one for 1 of the 2 that had none.", "In 14 random cases with no spin in the narrower cells, VASP's r²SCAN+rVV10 gave the saddles' heights over their two ends within 0.008 eV of this program's on average (1.0% of their mean size), and 0.04 eV at worst."], "outcome": "The top is a saddle that was converged on DFT's forces, with a negative curvature along its mode. DFT relaxations from its two sides gave the structures before and after it. Those could stop at 0.05 eV/Å, so either may be a shelf and no true minimum.", "top_above_the_reactants_eV": {"covered": {"rev-vdW-DF2": 1.29, "r²SCAN+rVV10": 0.88, "optB88-vdW": 1.52, "RPBE": 1.11, "range": "0.64 eV, 53% of their mean size (0.64 eV without RPBE)"}, "clean": {"rev-vdW-DF2": 0.46, "r²SCAN+rVV10": 0.39, "optB88-vdW": 0.55, "RPBE": 0.6}}, "top_above_the_free_molecule_eV": {"covered": {"rev-vdW-DF2": 0.88, "r²SCAN+rVV10": 0.46, "optB88-vdW": 1.02, "RPBE": 1.14, "range": "0.68 eV, 78% of their mean size (0.56 eV without RPBE)", "signs": "agree"}, "clean": {"rev-vdW-DF2": 0.23, "r²SCAN+rVV10": 0.16, "optB88-vdW": 0.28, "RPBE": 0.7}}, "top_above_the_products_eV": {"covered": {"rev-vdW-DF2": 1.44, "r²SCAN+rVV10": 1.44, "optB88-vdW": 1.28, "RPBE": 1.02, "range": "0.42 eV, 32% of their mean size (0.16 eV without RPBE)"}, "clean": {"rev-vdW-DF2": 1.54, "r²SCAN+rVV10": 1.64, "optB88-vdW": 1.62, "RPBE": 1.69}}, "reaction_energy_eV": {"covered": {"rev-vdW-DF2": -0.14, "r²SCAN+rVV10": -0.55, "optB88-vdW": 0.23, "RPBE": 0.09, "range": "0.78 eV, 309% of their mean size (0.78 eV without RPBE)", "signs": "differ"}, "clean": {"rev-vdW-DF2": -1.08, "r²SCAN+rVV10": -1.25, "optB88-vdW": -1.06, "RPBE": -1.09}}, "rise_of_the_top_from_the_clean_face_eV": {"rev-vdW-DF2": 0.64, "r²SCAN+rVV10": 0.29, "optB88-vdW": 0.75, "RPBE": 0.44, "range": "0.46 eV, 87% of their mean size (0.46 eV without RPBE)", "signs": "agree"}, "rates": {"about": "By transition-state theory, at kT/h over the highest in free energy of the top and the two sides, with no tunnelling, diffusion or count of equivalent paths. Where two fragments meet, a constant is per site, and is to be multiplied by both coverages. The adsorbate's atoms vibrate harmonically on a rigid slab, with imaginary modes and those under 50 cm⁻¹ raised to that, which understates the entropy of what is loosely bound. They leave out the layer's own vibrations and the entropy of its arrangements.", "°C": [200, 300, 400], "forward": {"rev-vdW-DF2_zero_point_change_to_the_top_eV": -0.05, "rev-vdW-DF2_prefactor_over_the_top_at_300_°C_per_s": "1.1e+12", "log10_rate_constant_per_s": {"rev-vdW-DF2": [-1.2, 1.1, 2.8], "r²SCAN+rVV10": [3.2, 4.7, 5.9], "optB88-vdW": [-3.6, -0.8, 1.1], "RPBE": [0.7, 2.7, 4.1], "range": [6.8, 5.5, 4.8], "range_without_RPBE": [6.8, 5.5, 4.8]}}, "backward": {"rev-vdW-DF2_zero_point_change_to_the_top_eV": -0.06, "rev-vdW-DF2_prefactor_over_the_top_at_300_°C_per_s": "6.2e+13", "log10_rate_constant_per_s": {"rev-vdW-DF2": [-0.9, 1.7, 3.6], "r²SCAN+rVV10": [-1.0, 1.7, 3.6], "optB88-vdW": [0.7, 3.1, 4.7], "RPBE": [3.5, 5.4, 6.7], "range": [4.5, 3.7, 3.1], "range_without_RPBE": [1.7, 1.4, 1.1]}}, "from_the_gas": {"about": "Of an ideal gas that is trapped at every collision, and then either leaves or takes this step, on 15 sites a nm². It assumes a free way to where the path begins, which may be a ready hole in the layer, so the real chance may be orders of magnitude lower.", "collisions_per_site_and_s_at_10_Pa": [14000.0, 13000.0, 12000.0], "log10_chance_per_collision_if_the_way_in_is_free": {"rev-vdW-DF2": [-11.9, -10.2, -8.9], "r²SCAN+rVV10": [-7.5, -6.5, -5.8], "optB88-vdW": [-13.5, -11.5, -10.0], "RPBE": [-14.7, -12.5, -10.9], "range": [7.2, 6.0, 5.1], "range_without_RPBE": [6.0, 5.0, 4.2]}}}, "in_rev-vdW-DF2": {"apart": {"SiH4*": "H to 1 Si", "H*": "H to 1 Mo and 1 Si", "SiH3*": "Si to 1 Mo and 2 Si; H to 1 Si"}, "along_the_path": {"before": {"eV_against_the_top_on_the_structures_mesh": -0.96, "parting_Si1–H5_Å": 1.5, "bonded": "no bond to the slab"}, "top": {"eV_against_the_top_on_the_structures_mesh": 0.0, "parting_Si1–H5_Å": 1.96, "bonded": "Si to 1 Si; H to 1 Si"}, "after": {"eV_against_the_top_on_the_structures_mesh": -0.87, "parting_Si1–H5_Å": 2.83, "bonded": "Si to 1 Si; H to 1 Mo and 1 Si"}}, "at_the_top": {"bonds_to_the_slab_Å": {"Si1–Si(s)": [2.6], "H5–Si(s)": [1.59]}, "own_bonds_Å": {"Si1–H2": 1.49, "Si1–H3": 1.49, "Si1–H4": 1.49}, "bader_charge_e": -0.31, "bader_charges_e": {"Si1": 2.13, "H2": -0.63, "H3": -0.62, "H4": -0.61, "H5": -0.58}, "work_function_eV": {"the_layer_alone": 5.82, "with_it": 5.66}, "wavenumbers_cm-1": "913i 101 107 142 226 464 497 792 809 895 912 1713 2157 2187 2198", "to_the_nearest_spectators_Å": ["H2–O(l) 2.62", "H4–O(l) 2.68", "H5–O(l) 2.71"], "structure_Å": "Si1 0.00 0.00 1.79; H2 -1.35 -0.62 1.82; H3 1.00 -0.84 2.52; H4 -0.01 1.39 2.32; H5 0.91 -0.67 0.19; Si(s) 0.60 0.64 -0.66; O(l) -2.71 -1.36 -0.29; O(l) 0.13 3.60 0.81; O(l) 2.42 -2.78 0.97"}}, "notes": ["SiH4* is bound differently on the clean face (no bond to the slab), so the two faces' values are of unlike states."], "notes_on_the_results": {"doubts": ["SiH4*, with the layer, moves an atom of the slab by about 1.45 Å, so it doesn't simply lie on the face as that was cut.", "H*, with the layer, moves an atom of the slab by about 1.48 Å, so it doesn't simply lie on the face as that was cut.", "SiH3*, with the layer, moves an atom of the slab by about 1.46 Å, so it doesn't simply lie on the face as that was cut.", "The top, with the layer, moves an atom of the slab by about 1.59 Å, so it doesn't simply lie on the face as that was cut."]}, "run_times": ["a search for a fragment's layers with the learned potential PET-MAD (105 atoms): 2,355 s on 16 vCPUs (AMD EPYC).", "anneals by molecular dynamics, and relaxations with a learned potential, and not DFT (99 atoms): 109 s on one shared H100.", "relaxations with a learned potential, and not DFT (99 atoms): 1 s on one shared H100.", "rev-vdW-DF2 relaxation of a slab in our DFT code, 5 runs (99 atoms): 56 to 125 s each on 16 vCPUs (AMD EPYC).", "rev-vdW-DF2 single point on a slab in our DFT code, with a search for lower electronic states, 3 runs (99 to 104 atoms): 24 to 238 s each on 16 vCPUs (AMD EPYC).", "a search for a fragment's poses with the learned potential PET-MAD (89 atoms): 135 s on 16 vCPUs (AMD EPYC).", "a search for a step's saddles with the learned potential PET-MAD, 2 runs (89 to 104 atoms): 824 to 2,745 s each on 16 vCPUs (AMD EPYC, Intel Xeon).", "a search for a fragment's poses among spectators with the learned potential PET-MAD (104 atoms): 696 s on 16 vCPUs (Intel Xeon).", "rev-vdW-DF2 search for a saddle and its ends in our DFT code, with the learned potential PET-MAD choosing the steps (104 atoms): 689 s on 16 vCPUs (AMD EPYC).", "r²SCAN+rVV10 single point on a slab in our DFT code, with a search for lower electronic states, 2 runs (99 to 104 atoms): 122 to 337 s each on 16 vCPUs (AMD EPYC, Intel Xeon).", "optB88-vdW single point on a slab in our DFT code, with a search for lower electronic states, 2 runs (99 to 104 atoms): 39 to 120 s each on 16 vCPUs (AMD EPYC, Intel Xeon).", "RPBE single point on a slab in our DFT code, with a search for lower electronic states, 2 runs (99 to 104 atoms): 28 to 105 s each on 16 vCPUs (AMD EPYC, Intel Xeon).", "rev-vdW-DF2 force constants of an adsorbate by finite differences in our DFT code (104 atoms): 502 s on 16 vCPUs (AMD EPYC)."]}